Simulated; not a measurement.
{"material": "K(110) on SiO₂(101) (α-cristobalite structure)", "family": "metal films on ceramics with which they would react", "design": {"metal": "K(110)", "substrate": "cristobalite-SiO2(101)"}, "interface": "K(110) on SiO₂(101) (α-cristobalite structure)", "metal_structure": "bcc", "model": "A clean film on a clean face, at 0 K. It is strained to a common cell with at least six of its atoms to a layer, and never to a smaller one or a multiple of that, even where the two lattices match, so it usually meets the face at many different sites. The work of adhesion is the work to part them, or twice the metal's surface energy if that is less. The contact angle follows from it by the Young–Dupré equation.", "method": "r²SCAN+rVV10 with PAW, in the DFT code. The learned potential PET-MAD searched for the face's reconstruction and the film's placing, and DFT relaxed the lowest that it found, with the ceramic's lower half held and the film's outer layers rigid. There is no dipole correction. The search had left different reconstructions on the slab's top and its underside, and the film was laid on each. The first is the top's, and the second is the underside's, copied to the top. The work is counted from the more stable interface, which is the first, to the lower of the two bare slabs and of the two free films. The structures, the distances and the work before the sides relax are that interface's. The ceramic's surface energy is that of a slab with the lower of those two reconstructions on both sides, by r²SCAN+rVV10, with its own PAW datasets and a smooth cutoff centred on 540 eV. Each material's crystal, the ceramic's surface energy and the metal's were calculated once beforehand, and aren't among this design's timed runs. The crystals are from the DFT code, and a surface energy whose method isn't given above is from the DFT code.", "check_against_measurements": {"summary": "This method failed its check. On 45 pairs that would react, changes in the work of adhesion were 1.3 J/m² from those of liquid drops, mostly read at second hand, where 0.45 was allowed and predicting none gives 0.94. Under half of the large changes had the right sign. The drops' works were divided by 0.78, for temperature. A real drop lies on the products of its reaction, while this film lies on the unreacted crystal. The angle was not scored, and the height and any barrier are unchecked.", "properties": {}}, "caution": "Some of these results are doubtful; see the notes after them.", "work_of_adhesion_J_per_m2": null, "work_to_part_J_per_m2": null, "work_to_part_before_sides_relax_J_per_m2": null, "work_to_part_by_PET_MAD_J_per_m2": null, "given_back_as_sides_relax_J_per_m2": null, "contact_angle_degrees": null, "metal_surface_energy_J_per_m2": 0.13, "ceramic_surface_energy_mean_of_both_faces_J_per_m2": 0.78, "first_layer_above_highest_ceramic_atom_angstrom": null, "first_layer_to_nearest_ceramic_atom": null, "in_the_top_angstrom_of_a_cell_of_the_bare_face": "3 O, for the reconstruction under the film", "area_angstrom2": 122.5, "film_principal_strains": [0.0666, -0.0372], "angle_as_laid_between_film_shortest_in_plane_bond_and_face_shortest_repeat_degrees": 0.0, "k_mesh": [5, 1, 1], "electron_barrier_with_HSE06_edges_eV": null, "ceramic_HSE06_gap_on_its_mesh_eV": 7.63, "barrier_range_over_the_middle_atoms_eV": null, "barrier_definition": "The bulk's HSE06 conduction edge, lined up on the electrostatic potential at the slab's middle atoms, less the slab's r²SCAN+rVV10 Fermi level. The range is the span of those atoms' line-ups. That span is between single sites of a thin, relaxed slab, and isn't the mean's error. In 173 test designs the innermost atoms alone moved the mean by at most about 0.25 eV.", "crystals": ["SiO₂ is indexed in P41212, with a = 4.897 Å, c = 6.746 Å, as DFT relaxed it. It started from the Crystallography Open Database's entry 9009686, which PET-MAD relaxed first."], "structure_relaxed_by_PET_MAD": {"cell_angstrom": [[0.0, 4.897, 0.0], [-25.007, 0.0, 0.0], [0.0, 0.0, 38.615]], "elements": ["O", "O", "O", "O", "O", "O", "Si", "Si", "Si", "O", "O", "O", "Si", "Si", "Si", "O", "O", "O", "O", "O", "O", "Si", "Si", "Si", "O", "O", "O", "Si", "Si", "Si", "O", "O", "O", "O", "O", "O", "O", "O", "O", "O", "O", "O", "Si", "Si", "Si", "O", "O", "O", "Si", "Si", "Si", "O", "O", "O", "O", "O", "O", "Si", "Si", "Si", "O", "O", "O", "Si", "Si", "Si", "O", "O", "O", "O", "O", "O", "O", "O", "O", "O", "O", "O", "Si", "Si", "Si", "O", "O", "O", "Si", "Si", "Si", "O", "O", "O", "O", "O", "O", "Si", "Si", "Si", "O", "O", "O", "Si", "Si", "Si", "O", "O", "O", "O", "O", "O", "O", "O", "O", "O", "O", "O", "Si", "Si", "Si", "O", "O", "O", "Si", "Si", "Si", "O", "O", "O", "O", "O", "O", "Si", "Si", "Si", "O", "O", "O", "Si", "Si", "Si", "O", "O", "O", "O", "O", "O", "K", "K", "K", "K", "K", "K", "K", "K", "K", "K", "K", "K", "K", "K", "K", "K", "K", "K", "K", "K", "K", "K", "K", "K"], "positions_angstrom": [[-5.527, 2.805, 5.5], [-13.863, 2.805, 5.5], [-22.199, 2.805, 5.5], [-24.411, 1.498, 6.55], [-7.74, 1.498, 6.55], [-16.076, 1.498, 6.55], [-0.417, 0.959, 7.697], [-8.752, 0.959, 7.697], [-17.088, 0.959, 7.697], [-0.844, 4.324, 7.425], [-9.18, 4.324, 7.425], [-17.515, 4.324, 7.425], [-4.929, 3.761, 6.72], [-13.265, 3.761, 6.72], [-21.601, 3.761, 6.72], [-5.401, 0.38, 6.678], [-13.737, 0.38, 6.678], [-22.073, 0.38, 6.678], [-5.673, 2.808, 7.857], [-14.009, 2.808, 7.857], [-22.345, 2.808, 7.857], [-6.161, 1.785, 6.639], [-14.497, 1.785, 6.639], [-22.833, 1.785, 6.639], [-1.748, 1.863, 7.692], [-10.084, 1.863, 7.692], [-18.42, 1.863, 7.692], [-2.122, 3.423, 7.845], [-10.458, 3.423, 7.845], [-18.794, 3.423, 7.845], [-3.333, 3.756, 6.838], [-11.669, 3.756, 6.838], [-20.004, 3.756, 6.838], [-7.99, 1.087, 9.103], [-16.326, 1.087, 9.103], [-24.662, 1.087, 9.103], [-2.543, 3.732, 9.364], [-10.878, 3.732, 9.364], [-19.214, 3.732, 9.364], [-5.753, 1.016, 10.438], [-14.089, 1.016, 10.438], [-22.424, 1.016, 10.438], [-7.338, 0.741, 10.53], [-15.674, 0.741, 10.53], [-24.01, 0.741, 10.53], [-7.6, 4.087, 10.88], [-15.935, 4.087, 10.88], [-24.271, 4.087, 10.88], [-2.906, 3.867, 10.928], [-11.242, 3.867, 10.928], [-19.578, 3.867, 10.928], [-3.278, 0.513, 11.217], [-11.613, 0.513, 11.217], [-19.949, 0.513, 11.217], [-4.184, 2.96, 11.312], [-12.52, 2.96, 11.312], [-20.856, 2.96, 11.312], [-4.594, 1.408, 11.488], [-12.93, 1.408, 11.488], [-21.266, 1.408, 11.488], [-8.035, 1.65, 11.67], [-16.37, 1.65, 11.67], [-24.706, 1.65, 11.67], [-0.061, 3.191, 11.965], [-8.396, 3.191, 11.965], [-16.732, 3.191, 11.965], [-1.648, 3.438, 11.833], [-9.984, 3.438, 11.833], [-18.319, 3.438, 11.833], [-5.138, 1.187, 13.028], [-13.472, 1.186, 13.027], [-21.811, 1.18, 13.025], [-7.94, 3.577, 13.482], [-16.271, 3.577, 13.479], [-24.612, 3.57, 13.483], [-3.041, 1.695, 14.558], [-11.375, 1.695, 14.555], [-19.716, 1.692, 14.552], [-4.539, 1.207, 14.509], [-12.876, 1.209, 14.509], [-21.212, 1.2, 14.508], [-4.694, 4.616, 15.204], [-13.029, 4.619, 15.206], [-21.368, 4.61, 15.207], [-0.216, 4.19, 14.826], [-8.553, 4.2, 14.824], [-16.893, 4.2, 14.818], [-0.767, 0.778, 14.639], [-9.095, 0.791, 14.645], [-17.44, 0.787, 14.626], [-1.414, 3.338, 15.482], [-9.752, 3.35, 15.477], [-18.091, 3.346, 15.466], [-1.704, 1.733, 15.588], [-10.042, 1.745, 15.587], [-18.378, 1.74, 15.584], [-5.517, 2.117, 15.498], [-13.854, 2.121, 15.492], [-22.197, 2.11, 15.489], [-5.768, 3.644, 15.834], [-14.109, 3.647, 15.831], [-22.439, 3.635, 15.837], [-7.271, 4.159, 15.885], [-15.61, 4.163, 15.88], [-23.943, 4.152, 15.888], [-2.727, 1.308, 16.913], [-11.062, 1.331, 16.914], [-19.403, 1.329, 16.909], [-5.536, 3.72, 17.647], [-13.874, 3.722, 17.638], [-22.21, 3.694, 17.644], [-0.303, 1.601, 16.853], [-8.636, 1.623, 16.86], [-16.979, 1.61, 16.838], [-2.754, 0.989, 18.449], [-11.093, 0.998, 18.447], [-19.427, 0.977, 18.439], [-3.098, 4.323, 18.816], [-11.448, 4.336, 18.807], [-19.778, 4.314, 18.781], [-6.712, 4.203, 18.835], [-15.063, 4.208, 18.828], [-23.375, 4.187, 18.832], [-7.09, 0.851, 18.909], [-15.428, 0.857, 18.885], [-23.766, 0.83, 18.9], [-7.984, 3.254, 18.933], [-16.326, 3.254, 18.896], [-24.65, 3.236, 18.925], [-8.383, 1.749, 18.376], [-16.721, 1.753, 18.352], [-0.039, 1.733, 18.366], [-3.994, 1.859, 19.13], [-12.328, 1.871, 19.128], [-20.661, 1.843, 19.136], [-4.386, 3.39, 18.892], [-12.736, 3.399, 18.882], [-21.051, 3.374, 18.893], [-5.545, 3.861, 19.969], [-13.891, 3.871, 19.959], [-22.209, 3.858, 19.963], [-9.712, 1.319, 19.26], [-18.047, 1.325, 19.245], [-1.379, 1.342, 19.259], [-26.297, 3.365, 21.415], [-22.409, 6.041, 21.905], [-17.941, 6.587, 22.024], [-13.545, 1.332, 21.751], [-9.681, 4.054, 21.48], [-30.847, 6.4, 21.726], [-27.904, 5.726, 25.346], [-23.951, 7.859, 25.609], [-19.812, 4.058, 25.525], [-15.336, 4.051, 25.353], [-11.163, 6.576, 25.483], [-7.088, 3.834, 25.564], [-25.858, 3.806, 29.366], [-21.69, 5.438, 29.366], [-17.522, 7.07, 29.366], [-13.354, 3.806, 29.366], [-9.186, 5.438, 29.366], [-30.026, 7.07, 29.366], [-27.942, 5.438, 33.115], [-23.774, 7.07, 33.115], [-19.606, 3.806, 33.115], [-15.438, 5.438, 33.115], [-11.27, 7.07, 33.115], [-7.102, 3.806, 33.115]]}, "structure_relaxed_by_DFT": {"cell_angstrom": [[0.0, 4.897, 0.0], [-25.007, 0.0, 0.0], [0.0, 0.0, 38.615]], "elements": ["O", "O", "O", "O", "O", "O", "Si", "Si", "Si", "O", "O", "O", "Si", "Si", "Si", "O", "O", "O", "O", "O", "O", "Si", "Si", "Si", "O", "O", "O", "Si", "Si", "Si", "O", "O", "O", "O", "O", "O", "O", "O", "O", "O", "O", "O", "Si", "Si", "Si", "O", "O", "O", "Si", "Si", "Si", "O", "O", "O", "O", "O", "O", "Si", "Si", "Si", "O", "O", "O", "Si", "Si", "Si", "O", "O", "O", "O", "O", "O", "O", "O", "O", "O", "O", "O", "Si", "Si", "Si", "O", "O", "O", "Si", "Si", "Si", "O", "O", "O", "O", "O", "O", "Si", "Si", "Si", "O", "O", "O", "Si", "Si", "Si", "O", "O", "O", "O", "O", "O", "O", "O", "O", "O", "O", "O", "Si", "Si", "Si", "O", "O", "O", "Si", "Si", "Si", "O", "O", "O", "O", "O", "O", "Si", "Si", "Si", "O", "O", "O", "Si", "Si", "Si", "O", "O", "O", "O", "O", "O", "K", "K", "K", "K", "K", "K", "K", "K", "K", "K", "K", "K", "K", "K", "K", "K", "K", "K", "K", "K", "K", "K", "K", "K"], "positions_angstrom": [[-5.527, 2.805, 5.5], [-13.863, 2.805, 5.5], [-22.199, 2.805, 5.5], [-24.411, 1.498, 6.55], [-7.74, 1.498, 6.55], [-16.076, 1.498, 6.55], [-0.417, 0.959, 7.697], [-8.752, 0.959, 7.697], [-17.088, 0.959, 7.697], [-0.844, 4.324, 7.425], [-9.18, 4.324, 7.425], [-17.515, 4.324, 7.425], [-4.929, 3.761, 6.72], [-13.265, 3.761, 6.72], [-21.601, 3.761, 6.72], [-5.401, 0.38, 6.678], [-13.737, 0.38, 6.678], [-22.073, 0.38, 6.678], [-5.673, 2.808, 7.857], [-14.009, 2.808, 7.857], [-22.345, 2.808, 7.857], [-6.161, 1.785, 6.639], [-14.497, 1.785, 6.639], [-22.833, 1.785, 6.639], [-1.748, 1.863, 7.692], [-10.084, 1.863, 7.692], [-18.42, 1.863, 7.692], [-2.122, 3.423, 7.845], [-10.458, 3.423, 7.845], [-18.794, 3.423, 7.845], [-3.333, 3.756, 6.838], [-11.669, 3.756, 6.838], [-20.004, 3.756, 6.838], [-7.99, 1.087, 9.103], [-16.326, 1.087, 9.103], [-24.662, 1.087, 9.103], [-2.543, 3.732, 9.364], [-10.878, 3.732, 9.364], [-19.214, 3.732, 9.364], [-5.753, 1.016, 10.438], [-14.089, 1.016, 10.438], [-22.424, 1.016, 10.438], [-7.338, 0.741, 10.53], [-15.674, 0.741, 10.53], [-24.01, 0.741, 10.53], [-7.6, 4.087, 10.88], [-15.935, 4.087, 10.88], [-24.271, 4.087, 10.88], [-2.906, 3.867, 10.928], [-11.242, 3.867, 10.928], [-19.578, 3.867, 10.928], [-3.278, 0.513, 11.217], [-11.613, 0.513, 11.217], [-19.949, 0.513, 11.217], [-4.184, 2.96, 11.312], [-12.52, 2.96, 11.312], [-20.856, 2.96, 11.312], [-4.594, 1.408, 11.488], [-12.93, 1.408, 11.488], [-21.266, 1.408, 11.488], [-8.035, 1.65, 11.67], [-16.37, 1.65, 11.67], [-24.706, 1.65, 11.67], [-0.061, 3.191, 11.965], [-8.396, 3.191, 11.965], [-16.732, 3.191, 11.965], [-1.648, 3.438, 11.833], [-9.984, 3.438, 11.833], [-18.319, 3.438, 11.833], [-5.128, 1.172, 12.99], [-13.46, 1.185, 12.995], [-21.826, 1.179, 12.996], [-7.996, 3.585, 13.465], [-16.285, 3.567, 13.452], [-24.61, 3.596, 13.461], [-3.099, 1.623, 14.623], [-11.46, 1.637, 14.716], [-19.714, 1.673, 14.506], [-4.611, 1.141, 14.53], [-12.946, 1.145, 14.54], [-21.206, 1.18, 14.487], [-4.775, 4.52, 15.08], [-13.135, 4.509, 15.053], [-21.386, 4.57, 15.11], [-0.266, 4.193, 14.819], [-8.606, 4.14, 14.866], [-16.886, 4.183, 14.813], [-0.813, 0.776, 14.635], [-9.204, 0.715, 14.709], [-17.459, 0.76, 14.567], [-1.456, 3.323, 15.423], [-9.785, 3.26, 15.508], [-18.117, 3.328, 15.423], [-1.763, 1.723, 15.641], [-10.083, 1.668, 15.734], [-18.348, 1.718, 15.553], [-5.623, 2.062, 15.41], [-14.012, 2.045, 15.405], [-22.196, 2.085, 15.452], [-5.802, 3.584, 15.877], [-14.135, 3.573, 15.864], [-22.459, 3.614, 15.773], [-7.312, 4.113, 15.85], [-15.653, 4.128, 15.854], [-23.953, 4.139, 15.86], [-2.705, 1.39, 17.024], [-11.036, 1.256, 17.095], [-19.402, 1.279, 16.845], [-5.47, 3.647, 17.49], [-13.832, 3.648, 17.481], [-22.134, 3.713, 17.544], [-0.27, 1.639, 16.774], [-8.596, 1.574, 16.898], [-16.985, 1.569, 16.797], [-2.721, 1.049, 18.573], [-11.06, 1.008, 18.662], [-19.355, 0.981, 18.385], [-3.055, 4.402, 18.882], [-11.372, 4.362, 19.075], [-19.732, 4.319, 18.758], [-6.34, 3.951, 18.782], [-14.748, 3.971, 18.732], [-23.329, 4.253, 18.714], [-7.053, 0.506, 18.913], [-15.405, 0.566, 18.829], [-23.634, 0.906, 18.719], [-7.579, 2.928, 19.069], [-16.072, 3.011, 18.916], [-24.577, 3.3, 18.794], [-8.214, 1.56, 18.398], [-16.558, 1.582, 18.287], [0.017, 1.783, 18.284], [-3.685, 1.951, 19.54], [-12.145, 1.916, 19.48], [-20.571, 1.871, 19.069], [-3.652, 3.54, 20.171], [-12.146, 3.432, 20.227], [-21.02, 3.377, 18.815], [-5.348, 3.857, 20.093], [-13.834, 3.801, 20.071], [-22.173, 3.892, 19.861], [-9.558, 1.312, 19.344], [-17.962, 1.258, 19.188], [-1.203, 1.32, 19.241], [-26.811, 1.177, 21.788], [-22.25, 4.455, 22.49], [-17.783, 8.675, 20.832], [-14.087, 1.246, 21.309], [-9.18, 4.003, 20.87], [-30.819, 6.273, 21.197], [-28.013, 4.308, 25.538], [-23.996, 6.698, 25.792], [-19.338, 2.05, 25.202], [-15.396, 4.331, 25.48], [-11.236, 6.613, 24.87], [-7.134, 3.122, 25.611], [-25.566, 3.357, 29.42], [-21.398, 4.989, 29.42], [-17.23, 6.621, 29.42], [-13.062, 3.357, 29.42], [-8.894, 4.989, 29.42], [-29.734, 6.621, 29.42], [-27.65, 4.989, 33.169], [-23.482, 6.621, 33.169], [-19.314, 3.357, 33.169], [-15.146, 4.989, 33.169], [-10.978, 6.621, 33.169], [-6.81, 3.357, 33.169]]}, "notes_on_the_results": {"warnings": ["The first layer's atoms have moved sideways against one another by 1.5 Å in rms, so that layer has turned or rearranged under the rest of the film, and the results are for that structure.", "The ceramic's top, from which the height is taken, is at its highest Si, and 0.34 Å above the bare face's. Of the atoms in its outer 1 Å, 2 of 2 Si have risen by 1.32 to 1.38 Å and 10 of 13 O have risen by 0.11 to 0.54 Å. The rest have kept their heights within 0.1 Å.", "The interface on the other reconstruction lies within 0.1 J/m² of this one, which is too near to tell which would form.", "The face's reconstructions come from short searches, so the film or the bare face may prefer yet another.", "By PET-MAD's energies of known phases, these two would react, by 0.26 eV an atom. This is their contact before any new phase has grown."], "why_null": "work_to_part_by_PET_MAD_J_per_m2 and given_back_as_sides_relax_J_per_m2 weren't calculated for the slabs that give the work to part. Values of work_of_adhesion_J_per_m2, work_to_part_J_per_m2, work_to_part_before_sides_relax_J_per_m2, contact_angle_degrees, first_layer_above_highest_ceramic_atom_angstrom, first_layer_to_nearest_ceramic_atom, electron_barrier_with_HSE06_edges_eV and barrier_range_over_the_middle_atoms_eV that aren't known to be sound are left out."}, "run_times": ["search of a film's placings with PET-MAD (168 atoms): 238 s on 16 vCPUs (AMD EPYC).", "r²SCAN+rVV10 relaxation of a slab, 7 runs (24 to 168 atoms): 46 to 2,510 s each on 16 vCPUs (Intel Xeon).", "r²SCAN+rVV10 single point of a bare slab, 2 runs (144 atoms): 42 to 75 s each on 16 vCPUs (AMD EPYC, Intel Xeon).", "r²SCAN+rVV10 single point of a bare film in the DFT code, 2 runs (24 atoms): 19 to 27 s each on 16 vCPUs (AMD EPYC).", "r²SCAN+rVV10 single point of a joined cell, 2 runs (168 atoms): 78 to 120 s each on 16 vCPUs (AMD EPYC, Intel Xeon).", "r²SCAN+rVV10 single point of a crystal (12 atoms): 40 s on 16 vCPUs (Intel Xeon).", "HSE06 single point of a crystal (12 atoms): 16 s on 16 vCPUs (Intel Xeon).", "search of a film's placings with PET-MAD (168 atoms): 132 s on 16 vCPUs (Intel Xeon).", "r²SCAN+rVV10 relaxation of a joined cell (168 atoms): 443 s on 16 vCPUs (AMD EPYC).", "r²SCAN+rVV10 relaxation of a bare slab, 2 runs (144 atoms): 186 to 343 s each on 16 vCPUs (AMD EPYC, Intel Xeon).", "r²SCAN+rVV10 relaxation of a bare film in the DFT code, 2 runs (24 atoms): 87 to 115 s each on 16 vCPUs (Intel Xeon)."]}